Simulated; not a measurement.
{"formula": "CaMg3Ir", "space_group": "P2_1/m", "property": "plasma frequency and Fermi velocity", "method": {"name": "r²SCAN", "program": "The DFT code and BoltzTraP2 26.3.1", "known_error": "In our tests on 28 metals, its plasma frequencies missed the measured ones by 13% in the median and were mostly too high, most of all in the magnets Fe and FeSn, at 1.7 and 2.6 times the measured."}, "notes": ["BoltzTraP2 interpolated the bands from 14121 irreducible k-points. The sums over the Fermi surface are at 300 K, without spin–orbit coupling. The plasma frequency is Drude's, unscreened. All electrons are taken to have one mean free path λ, which isn't calculated. Correlations that make electrons heavier are left out."], "values": {"plasma_frequency_eV": 4.03, "rms_fermi_velocity_1e5_m_per_s": 5.94, "resistivity_times_mean_free_path_1e-16_ohm_m2": 18.9, "lowest_plasma_frequency_eV": 3.44, "highest_plasma_frequency_eV": 4.95, "resistivity_times_mean_free_path_along_best_axis_1e-16_ohm_m2": 13.3, "resistivity_times_mean_free_path_along_worst_axis_1e-16_ohm_m2": 24.4}, "structure": {"cell": {"a": 5.591, "b": 5.975, "c": 7.215, "beta": 109.77}, "sites": [["Ca", "2e", 0.0888, 0.25, 0.3998], ["Mg", "2e", 0.0245, 0.25, 0.8722], ["Mg", "4f", 0.4873, 0.0011, 0.2129], ["Ir", "2e", 0.6491, 0.25, 0.5378]], "relaxed_in": "r²SCAN", "starting_structure": "a calculated one from the Alexandria database"}, "ground_state": {"method": "r²SCAN", "program": "dft", "energy_above_hull_meV_per_atom": 98, "magnetic_order": "none"}, "notes_on_the_results": {"notes": ["The plasma frequency is 4.95 eV at 3° from the normal to the ab plane, 3.52 at 3° from a and 3.44 along b, with a root mean square of 4.03. On their own k-mesh, these sums have 0.40 states per eV and atom at the Fermi level.", "The resistivity times λ is 13.3 × 10⁻¹⁶ Ω m² at 4° from the normal to the ab plane, 23.7 at 4° from a and 24.4 along b, with a harmonic mean of 18.9."]}, "run_times": {"this_property": ["r²SCAN single point with band energies, 20 runs (10 atoms, 192 k-points): from 10 s (bands at 108 k-points) to 99 s (bands at 1,765 k-points) on 16 vCPUs, summing to 12 min.", "BoltzTraP2, band interpolation and Boltzmann transport, 4 runs (10 atoms, 6 bands): from 5 s (108 irreducible k-points) to 16 s (1,888 irreducible k-points) on 4 vCPUs (Intel Xeon), summing to 32 s.", "BoltzTraP2, band interpolation and Boltzmann transport, 2 runs (10 atoms, 6 bands): 58 s (5,170 irreducible k-points) and 11 min (14,121 irreducible k-points) on 32 vCPUs.", "Together these used 9.8 vCPU-hours."]}}